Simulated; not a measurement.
{"step": "CH3N(CH3)CH2CN(CH3)CH3* → CH3N(CH3)CH2C* + N(CH3)2*", "face": "NiAl(110)", "about": "Part of a network of reactions for the thermal atomic layer deposition of NiAl on itself. The slab was cut from the crystal at rev-vdW-DF2's lattice (a = 2.881 Å), and is 6.2 Å thick, with its lowest 50% of atoms held and Al and Ni outermost. In rev-vdW-DF2 it had the lowest surface energy of 8 endings of 5 low-index faces that aren't polar, each in its smallest cell, at chemical potentials midway between those of the film's equilibria with its two neighbouring solids. In rev-vdW-DF2's tests of this slab with Cl, CO and an adatom, a finer k-mesh than the energies' moved an energy of adsorption by up to 0.02 eV (1.2%), a wider cell (where the site was the same) by 0.01 eV (1.1%), and more held layers by 0.04 eV (2.9%), where the percentages are of those energies' mean size.", "method": "Plane-wave PAW DFT in our DFT code. rev-vdW-DF2 made the structures and vibrations, from starts that learned potentials proposed, and r²SCAN+rVV10, optB88-vdW and RPBE are single points on those structures. optB88-vdW is close kin to rev-vdW-DF2, so their agreement shows little, and RPBE has no dispersion, so it binds large fragments too weakly. A star marks what is adsorbed. Each fragment is alone in its cell on a clean face, where a film that grows is crowded and rough. Energies are electronic, with no zero-point energy unless they say so. The slab is Al32Ni32, with its lowest 32 atoms held, in a cell of 0.94 nm² by 25 Å, with a dipole correction. Its k-mesh is 2×2 shifted for structures and 3×3 for energies, which are extrapolated from a Gaussian smearing of 0.2 eV. Each energy had a search for lower electronic states. rev-vdW-DF2's also tested for a magnet, and the other methods have spin only where it found one. Wavenumbers are with the slab held still, so by the reduced mass the stretch of a bond to one of its atoms is too low, by up to about half where that atom is much the lighter. Reactants and products are each at their lowest found, and apart, from runs that aren't among those timed here. Atoms count as bonded within 1.22 times the sum of their covalent radii plus 0.1 Å, and hollows of different stacking aren't told apart.", "search": "The learned potential PET-MAD began 18 scans and 40 guesses with the bonds half made, and refined the lowest, which it also tried at 24 other places. Another learned potential climbed from 32 copies of the lowest tops. DFT tried 1 of the lowest paths, and a lower one may exist. Moves between sites and conformers are taken to be faster than the step. One calculator jumped between all these structures, which is the likely cause of any warning on its trajectory's energy.", "known_errors": ["Against 15 barriers of small molecules on Ru, Rh, Ir and NiAl, derived from measurements (three are those of functionals that match molecular beams, one of them RPBE), the mean absolute error was 0.41 eV (46% of the mean size) in rev-vdW-DF2, 0.50 (55%) in r²SCAN+rVV10, 0.35 (39%) in optB88-vdW and 0.16 (18%) in RPBE. On average rev-vdW-DF2 put the 7 from the gas 0.56 eV (77%) too low, the 5 splittings on the surface 0.29 eV (31%) too low and the 3 recombinations 0.28 eV (22%) too high. In rev-vdW-DF2, 29 differences between them of over 0.2 eV (0.87 on average) were 58% off, and 86% had the right sign. So rev-vdW-DF2 missed our pass mark (0.2 eV and 25%, with differences under 50% off and 85% right in sign). RPBE met it. Trends between faces are barely tested. No measured case had a halogen, a precursor or a large ligand, or was on Mo or a silicide.", "A random 162 steps were searched again on PET-MAD alone, about three times as hard and from another seed. In rev-vdW-DF2 its top was over 0.1 eV lower (about 14% of a typical barrier) in 24, and that much higher in 11. Only 10 of the lower ones were converged saddles that lead to the products, and those were at most 0.5 eV lower.", "As a test of the program alone, VASP made r²SCAN+rVV10 single points on the same structures for 1099 steps of smaller fragments without spin. Its barriers differed from our DFT code's by a mean 0.004 eV (0.6% of their mean size), and by at most 0.03."], "outcome": "The top is a saddle that was converged on DFT's forces, with a negative curvature along its mode. DFT relaxations from its two sides gave the structures before and after it. Those could stop at 0.05 eV/Å, so either may be a shelf and no true minimum.", "top_above_the_reactants_eV": {"rev-vdW-DF2": 0.62, "r²SCAN+rVV10": 0.6, "optB88-vdW": 0.62, "RPBE": 0.45, "range": "0.17 eV, 30% of their mean size (0.02 eV without RPBE)"}, "reaction_energy_eV": {"rev-vdW-DF2": -0.2, "r²SCAN+rVV10": -0.22, "optB88-vdW": -0.24, "RPBE": -0.4, "range": "0.20 eV, 75% of their mean size (0.04 eV without RPBE)", "signs": "agree"}, "rates": {"about": "By transition-state theory, at kT/h over the highest in free energy of the top and the two sides, with no tunnelling, diffusion or count of equivalent paths. Where two fragments meet, a constant is per site, and is to be multiplied by both coverages. The adsorbate's atoms vibrate harmonically on a rigid slab, with imaginary modes and those under 50 cm⁻¹ raised to that, which understates the entropy of what is loosely bound.", "°C": [200, 300, 400], "forward": {"rev-vdW-DF2_zero_point_change_to_the_top_eV": -0.07, "rev-vdW-DF2_prefactor_over_the_top_at_300_°C_per_s": "3.1e+13", "log10_rate_constant_per_s": {"rev-vdW-DF2": [7.7, 8.7, 9.5], "r²SCAN+rVV10": [7.8, 8.9, 9.6], "optB88-vdW": [7.6, 8.7, 9.5], "RPBE": [9.4, 10.2, 10.7], "range": [1.8, 1.5, 1.2], "range_without_RPBE": [0.2, 0.2, 0.1]}}, "backward": {"rev-vdW-DF2_zero_point_change_to_the_top_eV": 0.0, "rev-vdW-DF2_prefactor_over_the_top_at_300_°C_per_s": "3.2e+12", "log10_rate_constant_per_s": {"rev-vdW-DF2": [3.8, 5.4, 6.4], "r²SCAN+rVV10": [3.8, 5.3, 6.4], "optB88-vdW": [3.4, 5.0, 6.1], "RPBE": [3.4, 5.0, 6.1], "range": [0.4, 0.4, 0.3], "range_without_RPBE": [0.4, 0.4, 0.3]}}}, "in_rev-vdW-DF2": {"apart": {"CH3N(CH3)CH2CN(CH3)CH3*": "N to 1 Al (×2); C to 1 Al and 1 Ni", "N(CH3)2*": "N to 2 Al", "CH3N(CH3)CH2C*": "C to 2 Al and 2 Ni; N to 1 Al"}, "along_the_path": {"before": {"eV_against_the_top_on_the_structures_mesh": -0.51, "parting_N5–C10_Å": 1.54, "bonded": "N to 1 Al (×2); C to 1 Al and 2 Ni"}, "top": {"eV_against_the_top_on_the_structures_mesh": 0.0, "parting_N5–C10_Å": 2.24, "bonded": "N to 1 Al (×2); C to 2 Al and 2 Ni"}, "after": {"eV_against_the_top_on_the_structures_mesh": -0.25, "parting_N5–C10_Å": 2.99, "bonded": "N to 1 Al (×2); C to 2 Al and 2 Ni"}}, "at_the_top": {"bonds_to_the_slab_Å": {"N5–Al(s)": [1.92], "C10–Ni(s)": [1.9, 1.9], "C10–Al(s)": [2.24, 2.46], "N14–Al(s)": [2.15]}, "own_bonds_Å": {"C1–N5": 1.45, "N5–C6": 1.45, "C10–C11": 1.51, "C11–N14": 1.51, "N14–C15": 1.48, "N14–C19": 1.48}, "bader_charge_e": -1.36, "bader_charges_e": {"C1": 0.33, "N5": -1.18, "C6": 0.33, "C10": -0.73, "C11": 0.31, "N14": -1.09, "C15": 0.29, "C19": 0.29}, "work_function_eV": {"clean": 4.89, "with_it": 3.38}, "d_band_centre_of_the_bonded_atoms_when_clean_eV": -1.53, "largest_move_of_a_slab_atom_Å": 0.32, "wavenumbers_cm-1": "68i 70 81 110 138 155 179 189 211 215 244 270 284 286 306 354 411 425 459 465 519 559 814 911 928 955 1002 1026 1062 1073 1074 1100 1109 1148 1159 1200 1217 1258 1293 1370 1377 1389 1402 1406 1415 1421 1423 1425 1427 1434 1444 1445 2849 2855 2896 2900 2900 2904 2916 2933 2934 2954 2982 2984 3011 3011", "structure_Å": "C1 0.00 0.00 2.99; H2 -0.39 0.16 4.01; H3 1.01 -0.44 3.07; H4 0.11 0.98 2.49; N5 -0.89 -0.85 2.22; C6 -1.39 -1.97 2.99; H7 -0.63 -2.77 3.07; H8 -2.27 -2.40 2.49; H9 -1.67 -1.66 4.01; C10 -2.52 0.31 1.22; C11 -3.04 0.68 2.58; H12 -3.33 -0.21 3.17; H13 -2.30 1.24 3.17; N14 -4.26 1.54 2.39; C15 -4.07 2.88 3.00; H16 -4.91 3.53 2.71; H17 -4.01 2.79 4.10; H18 -3.14 3.32 2.62; C19 -5.46 0.92 3.00; H20 -6.35 1.49 2.71; H21 -5.57 -0.11 2.62; H22 -5.36 0.89 4.10; Al(s) -0.85 -0.87 0.30; Al(s) -4.36 1.61 0.24; Ni(s) -1.82 1.49 -0.08; Ni(s) -3.40 -0.75 -0.08"}}, "run_times": ["a search for a fragment's poses with the learned potential PET-MAD (86 atoms): 507 s on 16 vCPUs (AMD EPYC).", "a search for a step's saddles with the learned potential PET-MAD (86 atoms): 495 s on 16 vCPUs (AMD EPYC).", "rev-vdW-DF2 search for a saddle and its ends in our DFT code, with the learned potential PET-MAD choosing the steps (86 atoms): 253 s on 16 vCPUs (AMD EPYC).", "rev-vdW-DF2 relaxation of a slab in our DFT code (64 atoms): 23 s on 16 vCPUs (AMD EPYC).", "rev-vdW-DF2 single point on a slab in our DFT code, with a search for lower electronic states, 3 runs (64 to 86 atoms): 12 to 167 s each on 16 vCPUs (AMD EPYC).", "r²SCAN+rVV10 single point on a slab in our DFT code, with a search for lower electronic states, 2 runs (64 to 86 atoms): 68 to 245 s each on 16 vCPUs (AMD EPYC, Intel Xeon).", "optB88-vdW single point on a slab in our DFT code, with a search for lower electronic states, 2 runs (64 to 86 atoms): 25 to 33 s each on 16 vCPUs (AMD EPYC).", "RPBE single point on a slab in our DFT code, with a search for lower electronic states, 2 runs (64 to 86 atoms): 17 to 36 s each on 16 vCPUs (AMD EPYC, Intel Xeon).", "searches for saddles and their ends with a learned potential, and not DFT (86 atoms): 7 s on one shared H100.", "rev-vdW-DF2 force constants of an adsorbate by finite differences in our DFT code, 4 runs (86 atoms): 290 to 1,380 s each on 16 vCPUs (AMD EPYC, Intel Xeon)."]}